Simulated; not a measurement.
{"fragment": "CH3", "formula": "CH3", "covered_by": "CO*, 8 in the cell, or 7.8 a nm²", "face": "Ir(111)", "about": "Part of a network of reactions for the thermal atomic layer deposition of Ir on itself. The slab was cut from the crystal at rev-vdW-DF2's lattice (a = 3.859 Å), and is 11.1 Å thick, with its lowest 67% of atoms held. In rev-vdW-DF2's tests of this slab with Cl, CO and an adatom, a finer k-mesh than the energies' moved an energy of adsorption by up to 0.02 eV (1.0%), a wider cell (where the site was the same) by 0.05 eV (2.3%), and more held layers by 0.06 eV (2.9%), where the percentages are of those energies' mean size.", "method": "Plane-wave PAW DFT in our DFT code. rev-vdW-DF2 made the structures and vibrations, from starts that learned potentials proposed, and r²SCAN+rVV10, optB88-vdW and RPBE are single points on those structures. optB88-vdW is close kin to rev-vdW-DF2, so their agreement shows little. RPBE has no dispersion, so it binds large fragments too weakly, to the slab and to each other. A star marks what is adsorbed. Energies are electronic, with no zero-point energy unless they say so. PET-MAD ran with D3 dispersion. The slab is Ir96, with its lowest 64 atoms held, in a cell of 1.03 nm² by 27.5 Å, with a dipole correction. Its k-mesh is 2×2 shifted for structures and 3×3 shifted for energies, which are extrapolated from a Gaussian smearing of 0.2 eV. Each energy had a search for lower electronic states. rev-vdW-DF2's also tested for a magnet, and the other methods have spin only where it found one. In a bond or a structure the slab's atoms are marked (s) and the layer's (l), and z is from the slab's highest atom under the layer alone. Atoms count as bonded within 1.22 times the sum of their covalent radii plus 0.1 Å, and hollows of different stacking aren't told apart. Wavenumbers are with the slab held still, so by the reduced mass the stretch of a bond to one of its atoms is too low, by up to about half where that atom is much the lighter. The layer is held still too, so the stretch of a heavy atom's bond to one of its light atoms can be several times too low. The layer's copies are spectators, and whatever the equation names is added to them. Every structure has that same count, which stay whole on the slab but are arranged anew, and its energy is taken against the layer alone, as its own search arranged it, which needn't be the lowest way. What is added can squeeze the spectators into the rest of a small cell, which can cost more than on a wide face at this coverage. Only a metal atom that is added, bare or in a complex, may bond to spectators, and not if one of its ligands is their like. Any other bond to one counts as another species, and so as another step. Whether such a layer would form, or last at a process's temperature, isn't tested here.", "the_layer_alone_in_rev-vdW-DF2": {"copies_by_their_bonds": {"C to 1 Ir": 8}}, "known_errors": ["Against 9 binding energies of H, O and small molecules on Ru, Rh and Ir, derived from measurements, the mean absolute error was 0.33 eV (29% of the mean size) in rev-vdW-DF2, 0.49 (43%) in r²SCAN+rVV10, 0.33 (29%) in optB88-vdW and 0.29 (25%) in RPBE. In rev-vdW-DF2, all of them were too strong. RPBE's error is mostly that of NH₃ and two alkanes, which it binds too weakly or not at all. In rev-vdW-DF2, 7 differences between them of over 0.2 eV (0.61 on average) were 25% off, and 100% had the right sign. So rev-vdW-DF2 missed our pass mark (0.2 eV and 25%, with differences under 50% off and 85% right in sign). Trends between faces are barely tested. No measured case had a halogen, a precursor or a large ligand, or was on Mo or a compound.", "That check is of clean faces. Among spectators only two values were checked, water's binding among O on Ru and CO's barrier to burning among O on Rh (with 0.44 of a layer, against the measured 0.5), and the mean absolute error was 0.18 eV (20% of the mean size) in rev-vdW-DF2, 0.33 (37%) in r²SCAN+rVV10, 0.18 (21%) in optB88-vdW and 0.27 (30%) in RPBE. These are too few for a pass.", "A lower arrangement may exist. A fragment that is no step's reactant has seldom had such a start.", "Of 161 random states and tops on covered faces, a search twice as long from another seed found one lower by over 0.1 eV for 29 (18%), by 1.12 eV at most, and only a higher one for 25. It found one for 1 of the 2 that had none.", "In 14 random cases with no spin in the narrower cells, VASP's r²SCAN+rVV10 gave the saddles' heights over their two ends within 0.008 eV of this program's on average (1.0% of their mean size), and 0.04 eV at worst."], "search": "The learned potential PET-MAD relaxed 72 starts, and then 32 changes to the lowest. Some were set aside, as it bonded to a spectator (8 starts). Another learned potential relaxed the lowest again. DFT relaxed 4 of the proposed structures.", "reaction": "CH3(g) → CH3*", "its_energy_eV": {"covered": {"rev-vdW-DF2": -1.79, "r²SCAN+rVV10": -1.76, "optB88-vdW": -1.76, "RPBE": -0.91, "range": "0.88 eV, 57% of their mean size (0.03 eV without RPBE)", "signs": "agree"}, "clean": {"rev-vdW-DF2": -2.22, "r²SCAN+rVV10": -2.16, "optB88-vdW": -2.19, "RPBE": -1.69}}, "rise_from_the_clean_face_eV": {"rev-vdW-DF2": 0.43, "r²SCAN+rVV10": 0.4, "optB88-vdW": 0.43, "RPBE": 0.78, "range": "0.38 eV, 75% of their mean size (0.03 eV without RPBE)", "signs": "agree"}, "in_rev-vdW-DF2": {"bonded": "C to 1 Ir", "bonded_on_the_clean_face": "C to 1 Ir", "bonds_to_the_slab_Å": {"C1–Ir(s)": [2.14]}, "own_bonds_Å": {"C1–H2": 1.1, "C1–H3": 1.1, "C1–H4": 1.1}, "bader_charge_e": -0.09, "bader_charges_e": {"C1": -0.15, "H2": 0.03, "H3": 0.0, "H4": 0.03}, "work_function_eV": {"the_layer_alone": 6.23, "with_it": 6.12}, "wavenumbers_cm-1": "131 169 238 455 733 738 1187 1383 1387 2896 2981 3032", "to_the_nearest_spectators_Å": ["C1–C(l) 3.03", "H2–O(l) 3.15", "H4–O(l) 3.20"], "structure_Å": "C1 0.00 0.00 1.95; H2 -0.41 0.91 2.41; H3 1.09 -0.02 2.13; H4 -0.44 -0.89 2.42; Ir(s) -0.48 -0.01 -0.13; C(l) -3.03 -0.02 1.81; O(l) -0.64 4.02 2.92; O(l) -0.66 -4.04 2.92"}, "run_times": ["a search for a fragment's layers with the learned potential PET-MAD (136 atoms): 3,047 s on 16 vCPUs (AMD EPYC).", "anneals by molecular dynamics, and relaxations with a learned potential, and not DFT (112 atoms): 83 s on one shared H100.", "relaxations with a learned potential, and not DFT, 2 runs (112 to 116 atoms): 2 s each on one shared H100.", "rev-vdW-DF2 relaxation of a slab in our DFT code, 9 runs (112 to 116 atoms): 79 to 217 s each on 16 vCPUs (AMD EPYC, Intel Xeon).", "rev-vdW-DF2 single point on a slab in our DFT code, with a search for lower electronic states, 3 runs (112 to 116 atoms): 47 to 622 s each on 16 vCPUs (AMD EPYC).", "a search for a fragment's poses with the learned potential PET-MAD (100 atoms): 99 s on 16 vCPUs (AMD EPYC).", "a search for a fragment's poses among spectators with the learned potential PET-MAD (116 atoms): 677 s on 16 vCPUs (Intel Xeon).", "r²SCAN+rVV10 single point on a slab in our DFT code, with a search for lower electronic states, 2 runs (112 to 116 atoms): 358 to 818 s each on 16 vCPUs (AMD EPYC, Intel Xeon).", "optB88-vdW single point on a slab in our DFT code, with a search for lower electronic states, 2 runs (112 to 116 atoms): 72 to 120 s each on 16 vCPUs (AMD EPYC).", "RPBE single point on a slab in our DFT code, with a search for lower electronic states, 2 runs (112 to 116 atoms): 49 to 65 s each on 16 vCPUs (AMD EPYC).", "rev-vdW-DF2 force constants of an adsorbate by finite differences in our DFT code (116 atoms): 839 s on 16 vCPUs (AMD EPYC)."]}